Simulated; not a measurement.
{"capacitor": "A film of wurtzite Al₀.₆₇Sc₀.₃₃N (0001), 8 cation planes thick, at the polar bulk's lattice, on Mo(110) and under Ti-ended TiN(111)", "model": "It's a periodic stack at 0 K, which starts as one domain with abrupt, coherent interfaces, though the search may move their outermost anions. The two electrodes' slabs touch across the cell's boundary, which shorts the capacitor. The cell's area is 82.9 Å², each plane has 9 of the film's cations, and the electrodes are strained onto it. The alloy is one ordered arrangement, with the same composition in every layer, and its rarer cations in zigzag chains of neighbours across the film, so its gap can differ from a random alloy's. Unless a change is named, the film starts stoichiometric, in whole bilayers. Polarisation is counted from the flat, layered form's, so it points to the metal-polar face.", "method": "Plane-wave PAW DFT in VASP 6.6.1 at 520 eV, with 3 irreducible k-points, Gaussian smearing of 0.15 eV and no spin. For each face the learned potential PET-MAD proposed structures, from a basin-hopping search of the registry and the outermost atoms' places, at one orientation of the electrode. Where it found several low ones, they were ranked by three DFT steps each, in a film of 6 cation planes whose middle was held as in the bulk. PET-MAD alone chose the two electrodes' registry on each other. The whole stack's atoms and its third cell vector were then relaxed in r²SCAN+rVV10, with PET-MAD proposing the steps. Every other method is a single point on that structure. A barrier is the distance from the Fermi level to the film's band edge, extrapolated to its outermost cations along the straight line of the electrostatic potential at its middle's atoms, whose slope is the field. In a polar (001) fluorite that line is fitted with a tail from each face, which falls to 31% a plane, so its field is the one that the middle would have without the faces' distortions. r²SCAN+rVV10's edges are those of a crystal that repeats the film's middle, on a Γ-centred mesh and without spin–orbit coupling. Each other method's edges are those, moved by its difference from r²SCAN+rVV10 in the bulk. r²SCAN+rVV10, PBEsol, LDA and RPBE, whose gaps are too small, are each self-consistent in the whole stack, as is TASK, whose gap is wider. The values with HSE06's edges keep r²SCAN+rVV10's potential and Fermi level in the stack. The polarisation is the Berry phase of the crystal that repeats the middle, and the displacement field adds the electrons' response to the film's field, by PBEsol's optical permittivity. A layer's offset is null where it lacks a fifth or more of the bulk's anions. A contact is a pair within 1.2 times the sum of its covalent radii, and isn't a bond where anions lie between two metals.", "known_errors": "These ideal interfaces miss our marks against measured ones, which are rough, oxidised and full of defects. Our 52 barriers with HSE06's edges are a mean of 0.6 eV (28%) off, counting three that we couldn't calculate as wholly wrong, and their changes between electrodes 0.47 eV (94%), with 71% of signs right. In GaN the Fermi level always came out too near the valence band, by up to 1.2 eV. In our own tests, HSE06 in the whole stack differed from its edges alone by a mean of 0.15 eV, and by up to 0.7 (25%). An electrode twice as thick moved two stacks' barriers by up to 0.07 eV (3%), and Quantum ESPRESSO matched VASP's PBEsol barriers to a mean of 0.01 eV (under 1%). The barriers' changes on switching also miss our mark. Eight are a mean of 0.7 eV (130%) from measured ones, which is worse than guessing no change. SrRuO₃'s screening length on BaTiO₃ is 2.1 and 3.4 times two measured ones. An electrode twice as thick moved two stacks' changes by 0.05 eV (14 and 10%). The four built-in voltages that we checked against measurements were a mean of 1.3 V (about 190%) off, and two had the wrong sign. These energies have no measured values to be checked against. Faces of nearly the same energy can have very different barriers, and the search can miss a lower one. Between HfO₂, Hf₀.₅Zr₀.₅O₂ and ZrO₂ on one electrode, beyond the usual shift between those films, 30% of the barriers differed by over 0.25 eV (14% of their mean), and the worst by 2.5 eV, which can reverse the change on switching. So such a difference may come from the face that was found, and not from the film or electrode.", "numerical_checks": {"polarised_upwards": "The relaxation took 8 DFT points, and left a largest force of 0.027 eV/Å. A single point with spin ended with no moment over 0.05 µB. A finer k-mesh moves PBEsol's barriers by up to 0.003 eV (0.1% of its gap), and the voltage across the film from 0.621 to 0.617 V (by 1%).", "polarised_downwards": "The relaxation took 12 DFT points, and left a largest force of 0.026 eV/Å. A single point with spin ended with no moment over 0.05 µB. A finer k-mesh moves PBEsol's barriers by up to 0.008 eV (0.3% of its gap), and the voltage across the film from -0.683 to -0.681 V (by 0%)."}, "doubts": ["Some of these results are doubtful; see the notes after them."], "the_film's_bulk": {"lattice": "stress-free", "atoms_in_its_cell": 12, "that_cell's_r²SCAN+rVV10_edges_A": [5.636, 5.657, 4.96], "angles_deg": [90.0, 90.0, 119.9], "gaps_eV": {"r²SCAN+rVV10": 3.28, "PBEsol": 2.8, "LDA": 2.75, "RPBE": 2.94, "TASK": 3.93, "HSE06": 4.2}, "the_polar_phase's_r²SCAN+rVV10_polarisation_across_the_film_uC_per_cm2": 106.3, "its_PBEsol_optical_permittivity": 5.7}, "the_bottom_electrode": {"crystal": "bcc Mo", "face": "Mo(110)", "r²SCAN+rVV10_bulk_a_b_c_A": [3.14, 3.14, 3.14], "principal_strains_to_fit_the_film_percent": [3.6, -4.3], "atomic_planes": 5, "atoms_in_its_first_plane": {"Mo": 12}}, "the_top_electrode": {"crystal": "rock-salt TiN", "face": "Ti-ended TiN(111)", "r²SCAN+rVV10_bulk_a_b_c_A": [4.222, 4.222, 4.222], "principal_strains_to_fit_the_film_percent": [-5.1, -5.6], "atomic_planes": 7, "atoms_in_its_first_plane": {"Ti": 12}}, "on_switching": {"about": "Each polarity has its own lowest interfaces, so these include any change in their bonding or registry, which a real electrode may not follow. The effective screening length is ε₀ times the barrier's change over the displacement field's, and is negative where that bonding outweighs the imperfect screening.", "the_bottom_electrode": {"electron_barrier_with_the_polarisation_pointing_away_less_towards_it_eV": {"r²SCAN+rVV10": -0.33, "PBEsol": -0.31, "LDA": -0.29, "RPBE": -0.32, "TASK": -0.35, "the_methods_agree_in_sign": "yes", "PBEsol_on_a_finer_k-mesh": -0.31}, "r²SCAN+rVV10_effective_screening_length_A": -0.013}, "the_top_electrode": {"electron_barrier_with_the_polarisation_pointing_away_less_towards_it_eV": {"r²SCAN+rVV10": -1.11, "PBEsol": -0.99, "LDA": -0.96, "RPBE": -1.03, "TASK": -1.22, "the_methods_agree_in_sign": "yes", "PBEsol_on_a_finer_k-mesh": -0.98}, "r²SCAN+rVV10_effective_screening_length_A": -0.044}, "built-in_voltage_as_the_top's_electron_barrier_less_the_bottom's_interpolated_to_no_displacement_field_V": {"r²SCAN+rVV10": -0.05, "PBEsol": -0.03, "LDA": -0.03, "RPBE": -0.03, "TASK": -0.09, "the_methods_agree_in_sign": "too close to tell"}, "mean_of_the_two_electron_barriers_upwards_less_downwards_eV": {"r²SCAN+rVV10": 0.39, "PBEsol": 0.34, "LDA": 0.33, "RPBE": 0.35, "TASK": 0.44, "the_methods_agree_in_sign": "yes"}, "energy_polarised_upwards_less_downwards_J_per_m2": {"r²SCAN+rVV10": 0.83, "PBEsol": 0.87, "LDA": 0.95, "RPBE": 0.8, "the_methods_agree_in_sign": "yes", "PBEsol_on_a_finer_k-mesh": 0.88}, "r²SCAN+rVV10_voltage_on_the_top_electrode_that_would_make_both_equally_stable_to_first_order_V": -0.37}, "polarised_upwards": {"outcome": "It stays polar, with 104% of the bulk's polarisation across its middle.", "between_the_outermost_cation_planes_A": 17.45, "barriers_at_the_bottom_and_top_eV": {"HSE06's edges on r²SCAN+rVV10's line-up": {"for_electrons": [1.45, 2.13], "for_holes": [2.86, 2.18]}, "r²SCAN+rVV10": {"for_electrons": [1.11, 1.79], "for_holes": [2.29, 1.61]}, "PBEsol": {"for_electrons": [0.88, 1.5], "for_holes": [2.03, 1.41]}, "LDA": {"for_electrons": [0.85, 1.44], "for_holes": [2.02, 1.42]}, "RPBE": {"for_electrons": [0.98, 1.61], "for_holes": [2.08, 1.44]}, "TASK": {"for_electrons": [1.45, 2.14], "for_holes": [2.6, 1.9]}, "PBEsol_on_a_finer_k-mesh": {"for_electrons": [0.88, 1.5], "for_holes": [2.03, 1.41]}}, "upward_field_in_the_film_MV_per_cm": {"r²SCAN+rVV10": 3.9, "PBEsol": 3.6, "LDA": 3.4, "RPBE": 3.6, "TASK": 4.0}, "r²SCAN+rVV10_in_the_middle": {"upward_polarisation_of_its_structure_at_no_field_uC_per_cm2": 110.9, "upward_displacement_field_uC_per_cm2": 112.8, "strain_across_the_film_percent": 0.6}, "r²SCAN+rVV10_cation_planes_from_the_bottom": {"height_A": [0.0, 2.48, 4.98, 7.47, 9.97, 12.46, 14.94, 17.45], "cations'_offset_above_their_layer's_anions_A": [0.55, 0.52, 0.53, 0.53, 0.53, 0.53, 0.52, 0.55], "that_offset_in_the_bulk_A": [0.5, 0.5, 0.5, 0.5, 0.5, 0.5, 0.5, 0.5], "states_at_the_Fermi_level_per_eV_and_cation": [0.04, 0.0043, 0.00054, 9.2e-05, 0.00025, 0.0011, 0.0072, 0.025], "cations'_mean_Bader_charge_e": [2.18, 2.23, 2.23, 2.22, 2.22, 2.22, 2.22, 1.74]}, "r²SCAN+rVV10_interfaces": {"bottom": {"outermost_cations_to_the_electrode's_first_plane_A": 2.55, "that_plane's_buckling_A": 0.28, "outermost_non-metals'_heights_beyond_those_cations_A": {"N": [0.2, 0.22, 0.39, 0.45, 0.65, 0.68, 0.69, 0.83, 0.87]}, "contacts_from_the_film_to_the_electrode": [{"pair": "N–Mo", "per_nm2": 19.3, "shortest_and_mean_A": [2.07, 2.32]}, {"pair": "Al–Mo", "per_nm2": 13.3, "shortest_and_mean_A": [2.66, 2.92]}, {"pair": "Sc–Mo", "per_nm2": 15.7, "shortest_and_mean_A": [2.75, 3.28]}], "Bader_charge_of_the_electrode's_nearer_half_e_per_nm2": 3.39, "outermost_non-metals'_mean_Bader_charges_e": {"N": -2.01}, "search": "PET-MAD relaxed 192 structures, and DFT tried 4. In J/m² over the chosen one they had 0.00, 0.31, 0.23, 0.30 in r²SCAN+rVV10, roughly, and 0.00, 0.25, 0.29, 0.30 on PET-MAD."}, "top": {"outermost_cations_to_the_electrode's_first_plane_A": 2.61, "that_plane's_buckling_A": 0.23, "outermost_non-metals'_heights_beyond_those_cations_A": {"N": [-0.58, -0.58, -0.58, -0.57, -0.57, -0.57, -0.51, -0.51, -0.51]}, "contacts_from_the_film_to_the_electrode": [{"pair": "Sc–Ti", "per_nm2": 25.3, "shortest_and_mean_A": [2.78, 3.68]}, {"pair": "Al–Ti", "per_nm2": 21.7, "shortest_and_mean_A": [3.0, 3.02]}], "Bader_charge_of_the_electrode's_nearer_half_e_per_nm2": 0.03, "outermost_non-metals'_mean_Bader_charges_e": {"N": -2.23}, "search": "PET-MAD relaxed 192 structures, and DFT tried 4. In J/m² over the chosen one they had 0.00, 0.19, 0.34, 0.23 in r²SCAN+rVV10, roughly, and 0.00, 0.08, 0.09, 0.11 on PET-MAD."}}, "r²SCAN+rVV10_structure": {"formula": "Sc24N108Al48Ti48Mo60", "cell_A": [[5.636, 0.0, 0.0], [-2.818, 14.715, 0.0], [-2.117, 5.754, 41.32]], "only_these_atoms_are_printed": "those from 0.7 Å inside the outermost cations' planes to 3.7 Å outside", "atoms_x_y_z_A": "Mo -0.54 10.31 -2.71; Mo 4.45 0.40 -2.65; Mo 1.84 7.60 -2.64; Mo 3.86 5.17 -2.61; Mo 0.73 12.55 -2.58; Mo 0.06 2.66 -2.54; Mo -1.09 7.84 -2.52; Mo 1.70 0.12 -2.52; Mo 2.71 2.79 -2.50; Mo 0.78 5.28 -2.50; Mo -2.28 12.55 -2.45; Mo 2.30 9.90 -2.43; N -0.90 11.62 -0.87; N 4.43 1.85 -0.83; N 1.91 12.92 -0.69; N 1.56 3.00 -0.68; N 1.72 6.64 -0.65; N -1.01 7.98 -0.45; N -0.88 4.92 -0.39; N 2.14 9.81 -0.22; N -0.82 14.66 -0.20; Sc 0.04 9.75 -0.09; Sc 5.57 0.06 -0.06; Sc 2.65 4.84 -0.05; Al 0.09 13.04 0.00; Al 2.72 1.63 0.01; Al 2.84 8.07 0.03; Al 2.94 11.47 0.03; Al -0.15 3.24 0.05; Al -0.03 6.53 0.07; N 0.10 3.06 16.87; N 0.11 6.68 16.87; N 2.92 1.77 16.88; N 2.92 7.97 16.88; N 0.10 12.88 16.88; N 2.92 11.58 16.88; N 2.63 14.68 16.94; N 2.63 4.88 16.94; N -0.19 9.78 16.94; Sc -0.90 4.87 17.41; Sc -0.90 14.68 17.42; Sc 1.92 9.78 17.42; Al 1.88 3.23 17.47; Al -0.93 8.13 17.47; Al 4.70 1.62 17.47; Al 1.89 6.52 17.47; Al -0.93 11.43 17.47; Al 1.88 13.03 17.47; Ti 1.97 4.86 19.97; Ti -0.85 9.77 19.99; Ti 1.96 14.67 19.99; Ti 3.31 2.39 20.01; Ti 0.50 7.31 20.02; Ti 0.51 2.44 20.02; Ti 3.34 7.35 20.02; Ti -2.32 12.21 20.03; Ti 0.51 12.25 20.03; Ti -0.88 4.87 20.19; Ti 1.94 9.78 20.20; Ti -0.89 14.68 20.20"}}, "polarised_downwards": {"outcome": "It stays polar, with 104% of the bulk's polarisation across its middle.", "between_the_outermost_cation_planes_A": 17.45, "barriers_at_the_bottom_and_top_eV": {"HSE06's edges on r²SCAN+rVV10's line-up": {"for_electrons": [1.79, 1.02], "for_holes": [2.49, 3.26]}, "r²SCAN+rVV10": {"for_electrons": [1.45, 0.68], "for_holes": [1.91, 2.68]}, "PBEsol": {"for_electrons": [1.19, 0.51], "for_holes": [1.68, 2.36]}, "LDA": {"for_electrons": [1.14, 0.48], "for_holes": [1.69, 2.34]}, "RPBE": {"for_electrons": [1.29, 0.59], "for_holes": [1.72, 2.43]}, "TASK": {"for_electrons": [1.8, 0.92], "for_holes": [2.2, 3.08]}, "PBEsol_on_a_finer_k-mesh": {"for_electrons": [1.2, 0.52], "for_holes": [1.67, 2.36]}}, "upward_field_in_the_film_MV_per_cm": {"r²SCAN+rVV10": -4.4, "PBEsol": -3.9, "LDA": -3.7, "RPBE": -4.1, "TASK": -5.0}, "r²SCAN+rVV10_in_the_middle": {"upward_polarisation_of_its_structure_at_no_field_uC_per_cm2": -111.0, "upward_displacement_field_uC_per_cm2": -113.2, "strain_across_the_film_percent": 0.6}, "r²SCAN+rVV10_cation_planes_from_the_bottom": {"height_A": [0.0, 2.52, 5.01, 7.5, 10.0, 12.5, 14.99, 17.45], "cations'_offset_above_their_layer's_anions_A": [-0.56, -0.53, -0.53, -0.53, -0.53, -0.53, -0.52, -0.62], "that_offset_in_the_bulk_A": [-0.5, -0.5, -0.5, -0.5, -0.5, -0.5, -0.5, -0.5], "states_at_the_Fermi_level_per_eV_and_cation": [0.054, 0.012, 0.0013, 0.00028, 0.00011, 0.00079, 0.0069, 0.059], "cations'_mean_Bader_charge_e": [2.03, 2.22, 2.23, 2.22, 2.23, 2.23, 2.23, 2.14]}, "r²SCAN+rVV10_interfaces": {"bottom": {"outermost_cations_to_the_electrode's_first_plane_A": 2.59, "that_plane's_buckling_A": 0.44, "outermost_non-metals'_heights_beyond_those_cations_A": {"N": [-0.66, -0.62, -0.62, -0.6, -0.57, -0.57, -0.54, -0.52, -0.32]}, "contacts_from_the_film_to_the_electrode": [{"pair": "N–Mo", "per_nm2": 1.2, "shortest_and_mean_A": [2.64, 2.64]}, {"pair": "Al–Mo", "per_nm2": 19.3, "shortest_and_mean_A": [2.74, 3.01]}, {"pair": "Sc–Mo", "per_nm2": 18.1, "shortest_and_mean_A": [2.78, 3.49]}], "Bader_charge_of_the_electrode's_nearer_half_e_per_nm2": -3.27, "outermost_non-metals'_mean_Bader_charges_e": {"N": -2.21}, "search": "PET-MAD relaxed 192 structures, and DFT tried 4. In J/m² over the chosen one they had 0.00, 0.04, 0.25, 0.27 in r²SCAN+rVV10, roughly, and 0.00, 0.20, 0.25, 0.26 on PET-MAD."}, "top": {"outermost_cations_to_the_electrode's_first_plane_A": 2.46, "that_plane's_buckling_A": 0.1, "outermost_non-metals'_heights_beyond_those_cations_A": {"N": [0.19, 0.19, 0.2, 0.82, 0.83, 0.83, 0.85, 0.85, 0.85]}, "contacts_from_the_film_to_the_electrode": [{"pair": "N–Ti", "per_nm2": 25.3, "shortest_and_mean_A": [2.22, 2.3]}, {"pair": "Al–Ti", "per_nm2": 14.5, "shortest_and_mean_A": [2.63, 2.87]}, {"pair": "Sc–Ti", "per_nm2": 14.5, "shortest_and_mean_A": [2.69, 3.17]}], "Bader_charge_of_the_electrode's_nearer_half_e_per_nm2": 5.88, "outermost_non-metals'_mean_Bader_charges_e": {"N": -2.18}, "search": "PET-MAD relaxed 192 structures, and DFT tried 2. In J/m² over the chosen one they had 0.00, 0.42 in r²SCAN+rVV10, roughly, and 0.00, 0.32 on PET-MAD."}}, "r²SCAN+rVV10_structure": {"formula": "Sc24N108Al48Mo60Ti48", "cell_A": [[5.636, 0.0, 0.0], [-2.818, 14.715, 0.0], [-1.912, -1.243, 41.191]], "only_these_atoms_are_printed": "those from 0.7 Å inside the outermost cations' planes to 3.7 Å outside", "atoms_x_y_z_A": "Mo -1.74 9.84 -2.75; Mo 3.01 0.01 -2.73; Mo 1.15 2.45 -2.65; Mo 3.97 2.39 -2.65; Mo -0.80 4.84 -2.64; Mo -0.73 12.28 -2.58; Mo 2.08 12.20 -2.57; Mo 2.12 4.85 -2.57; Mo 2.90 7.45 -2.56; Mo 0.09 7.29 -2.55; Mo 1.01 9.80 -2.47; Mo 0.21 0.03 -2.31; Al -1.94 13.02 -0.07; Al 3.77 6.52 -0.03; Al 0.88 1.71 -0.03; Al 0.92 11.45 -0.02; Al 3.69 3.29 0.00; Al 0.98 8.14 0.01; Sc 3.73 9.84 0.02; Sc 3.60 0.01 0.03; Sc 0.84 4.87 0.09; N 0.09 0.00 0.32; N 0.19 9.79 0.52; N 2.91 4.92 0.54; N -0.16 12.89 0.57; N 2.77 8.02 0.57; N -0.08 6.68 0.60; N 2.69 11.60 0.62; N 2.67 1.81 0.62; N -0.16 3.12 0.66; Sc -2.74 14.71 17.44; Sc 2.90 4.90 17.44; Sc 0.07 9.81 17.45; Al 2.84 1.66 17.45; Al 0.02 3.24 17.45; Al 2.83 11.47 17.46; Al 0.01 13.05 17.46; Al 2.83 8.15 17.46; Al 0.02 6.57 17.46; N 0.83 14.71 17.64; N 3.64 9.81 17.65; N 0.83 4.91 17.65; N 3.90 3.12 18.27; N -1.74 12.93 18.28; N 1.08 8.03 18.28; N 1.09 1.79 18.30; N 1.08 11.60 18.31; N 3.90 6.70 18.31; Ti 3.86 0.01 19.86; Ti 1.05 4.92 19.86; Ti -1.78 9.83 19.87; Ti -0.36 2.40 19.91; Ti 2.47 2.49 19.92; Ti 2.45 7.31 19.93; Ti -0.35 7.40 19.93; Ti 2.46 12.30 19.93; Ti -0.37 12.21 19.93; Ti 1.06 0.00 19.94; Ti 3.89 4.92 19.94; Ti 1.06 9.82 19.95; N 1.04 3.29 21.09; N 3.85 8.20 21.10; N 1.02 13.10 21.10; N 2.47 0.84 21.10; N -0.33 5.75 21.10; N 2.46 10.66 21.12; N 5.28 0.80 21.12; N 2.47 5.71 21.12; N 3.89 3.28 21.13; N -0.37 10.62 21.14; N -1.77 13.09 21.14; N 1.06 8.20 21.15"}}, "notes_on_the_results": {"doubts": ["The top electrode is strained by up to 5.6%."]}, "run_times": ["r²SCAN+rVV10 relaxation of the film's bulk crystal in VASP (12 atoms): 1,844 s on 32 vCPUs (AMD EPYC).", "r²SCAN+rVV10, PBEsol, LDA, RPBE, TASK band edges of the film's bulk crystal in VASP (12 atoms): 82 s on 32 vCPUs (Intel Xeon).", "HSE06 band edges of the film's bulk crystal in VASP (12 atoms): 927 s on 32 vCPUs (AMD EPYC).", "r²SCAN+rVV10 Berry phases and PBEsol optical permittivity of the film's bulk crystal in VASP (12 atoms): 672 s on 32 vCPUs (AMD EPYC).", "r²SCAN+rVV10 relaxation of an electrode's bulk crystal in VASP, 2 runs (2 to 8 atoms): 164 to 752 s each on 16 vCPUs (AMD EPYC).", "search for an interface's structure with the learned potential PET-MAD, 4 runs (132 to 156 atoms): 465 to 781 s each on 32 vCPUs (AMD EPYC, Intel Xeon).", "first relaxation of a capacitor with the learned potential PET-MAD, 14 runs (168 to 288 atoms): 17 to 27 s each on 8 vCPUs (AMD EPYC, Intel Xeon).", "r²SCAN+rVV10 relaxation of a capacitor in VASP, with steps from PET-MAD, 16 runs (168 to 288 atoms): 2,495 to 21,738 s each on 32 vCPUs (AMD EPYC, Intel Xeon).", "search for the contact between two electrodes with the learned potential PET-MAD (144 atoms): 65 s on 32 vCPUs (AMD EPYC).", "r²SCAN+rVV10 single point of a capacitor in VASP, with Bader charges by critic2, 2 runs (288 atoms): 3,562 to 4,959 s each on 32 vCPUs (AMD EPYC, Intel Xeon).", "PBEsol, LDA, RPBE single points of a capacitor in VASP, 2 runs (288 atoms): 7,038 to 7,380 s each on 32 vCPUs (AMD EPYC, Intel Xeon).", "PBEsol single point of a capacitor in VASP, 2 runs (288 atoms): 4,053 to 5,330 s each on 32 vCPUs (Intel Xeon).", "r²SCAN+rVV10 single point of a capacitor with spin in VASP, 2 runs (288 atoms): 10,614 to 11,895 s each on 32 vCPUs (Intel Xeon).", "TASK single point of a capacitor in VASP, 2 runs (288 atoms): 5,825 to 9,585 s each on 32 vCPUs (AMD EPYC).", "r²SCAN+rVV10 band edges and Berry phase of a crystal that repeats the film's middle in VASP, 2 runs (12 atoms): 65 to 143 s each on 32 vCPUs (AMD EPYC, Intel Xeon)."]}